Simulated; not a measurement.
{"formula": "RhPd12Ag3", "space_group": "P4/mmm", "property": "magnetic ground state among collinear orders", "method": {"name": "r²SCAN", "program": "dft", "known_error": "On metals with no moment on V to Ni or in an f shell in our tests, it told rightly whether a magnet has a net moment or is an antiferromagnet in 4 of 7, gave moments to 7 of 18 that have no magnetic order, and made weak magnets' moments several times too large. Its competing phases and elements may have used any of our builds. Put on one zero, their energies agreed within 0.13 meV per atom in nine of ten, but about one magnetic run in fifty ended in another state."}, "notes": ["The moments are spins alone, and a site's is that within a sphere whose radius is about 0.4 of its atom's shortest bond.", "A label such as Pd1 counts that element's sites, in the structure's order.", "r²SCAN can give a metal moments that are too large, or that the real one lacks, and can choose the wrong order."], "caution": "Some of these results are doubtful; see the notes after them.", "values": {"magnetic_order": "ferromagnetic", "kind_of_order_is_decided_in_this_method": true, "net_moment_μB_per_formula_unit": 4.96, "magnetisation_T": 0.24, "site_moments_μB": {"Rh": 1.38, "Pd1": 0.47, "Pd2": 0.24, "Pd3": 0.27, "Pd4": 0.41, "Pd5": 0.23}, "spin_polarisation_at_fermi_level_percent": -47, "list_of_orders": [{"order": "spins opposed in none of the Rh–Rh pairs at 3.94 Å and all at 15.72 Å", "energy_meV_per_magnetic_atom": -7.4}, {"order": "parallel spins", "energy_meV_per_magnetic_atom": 0}, {"order": "spins opposed in 1/4 of the Rh–Rh pairs at 3.94 Å and none at 15.72 Å", "energy_meV_per_magnetic_atom": 122}, {"order": "spins opposed in half of the Rh–Rh pairs at 3.94 Å and all at 15.72 Å (1.0 μB on Rh)", "energy_meV_per_magnetic_atom": 165}, {"order": "spins opposed in all of the Rh–Rh pairs at 3.94 Å and none at 15.72 Å (0.9 μB on Rh)", "energy_meV_per_magnetic_atom": 170}]}, "structure": {"cell": {"a": 3.937, "c": 15.781}, "sites": [["Rh", "1a", 0, 0, 0], ["Pd", "1c", 0.5, 0.5, 0], ["Pd", "1d", 0.5, 0.5, 0.5], ["Pd", "2h", 0.5, 0.5, 0.2475], ["Pd", "4i", 0, 0.5, 0.1207], ["Pd", "4i", 0, 0.5, 0.3739], ["Ag", "1b", 0, 0, 0.5], ["Ag", "2g", 0, 0, 0.248]], "relaxed_in": "r²SCAN", "starting_structure": "a calculated one from the Alexandria database"}, "ground_state": {"method": "r²SCAN", "program": "dft", "energy_above_hull_meV_per_atom": 27}, "notes_on_the_results": {"notes": ["By their coarse meshes of k-points, the list's energies can be several meV off.", "The polarisation is averaged over about 0.1 eV, and is negative since it favours the minority spin.", "This is the lowest state found from nine collinear starts. The list's distances and energies, per Rh, are from rougher runs with fewer k-points, on the structure relaxed from parallel spins. With the two compared states relaxed and with the full k-points, the best other state lies 8.9 meV per Rh higher. Most of the moment lies outside the spheres of the atoms that count as magnetic, so these energies aren't couplings between those atoms' spins. The list leaves out further states, from +168 up.", "The ground state leaves out spin–orbit coupling, which is strong on Rh, and can change or remove the moments, and with them the order and any gap."]}}